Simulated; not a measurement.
{"formula": "LiRhSnO4", "space_group": "Imma", "property": "orbital make-up of the electronic states", "method": {"name": "r²SCAN, with Löwdin's projections of the states", "program": "our DFT code", "known_error": "In our tests on 61 crystals, our DFT code and VASP agreed within 0.05 eV on a centre and 1 point on a share nine times in ten, but another choice of orbitals often changes a share by 10 to 60% of itself, and typically moves a centre by 0.1 eV, or by 0.3 for an early metal's d and 0.7 for a metal's p."}, "notes": ["Our DFT code projects the states on free atoms' orbitals, made orthogonal by Löwdin's method, and our own script averages over energy, so counts and shares are approximate.", "A shell's centre is the mean energy of the middle 80% of its filled states, over all its element's atoms, and its marks are the means around their 10% and 90% points. Its count includes its share of the bonds, so a formally empty shell has one too.", "What a shell has below the lowest energy that is counted, as in the 2s bands of N, O and F, is left out, so its count can be short.", "Energies are from the valence-band top, and states are counted down to −12 eV, or −17 for Sn 5s. A shell may have gaps between its marks, so its centre is a mean and needn't be a level. Weight in a distant band can pull a mark far out, and the centre too.", "The shares of the highest filled and the lowest empty state are means over any states that are degenerate with them. Those within 0.3 eV can differ, since a flatter band nearby can outweigh that state.", "The rest of the states lies in shells that aren't named, such as most elements' outer s, or in no orbital, as between the atoms. Most metals' empty p shells aren't projected on, so their neighbours' counts and shares take in part of that weight.", "These states are calculated without spin–orbit coupling, which would split Sn 5p.", "The remaining notes are on the crystal's structure and ground state.", "In our tests on compounds of Rh, Ir, Pd, Pt or Au with oxygen or a halogen, the gap in r²SCAN was typically 30 to 50% narrower than HSE06's, which may itself be too wide."], "structure": {"cell": {"a": 6.097, "b": 6.242, "c": 8.603}, "sites": [["Li", "4e", 0, 0.25, 0.6213], ["Rh", "4c", 0.25, 0.25, 0.25], ["Sn", "4a", 0, 0, 0], ["O", "8h", 0, 0.0284, 0.2387], ["O", "8i", 0.2289, 0.25, 0.0099]], "relaxed_in": "r²SCAN", "starting_structure": "a calculated one, made by putting other elements into a structure from the Materials Project or the Crystallography Open Database and relaxing it with the learned potential PET-OMat"}, "values": {"filled_shells": {"Rh 4d": {"electrons_per_atom": 7.3, "centre_eV": -2.0, "lower_mark_eV": -5.8, "upper_mark_eV": -0.2}, "Sn 5s": {"electrons_per_atom": 0.7, "centre_eV": -7.23, "lower_mark_eV": -8.2, "upper_mark_eV": -2.0}, "Sn 5p": {"electrons_per_atom": 0.9, "centre_eV": -5.42, "lower_mark_eV": -6.3, "upper_mark_eV": -3.1}, "O 2p": {"electrons_per_atom": 5.0, "centre_eV": -3.99, "lower_mark_eV": -6.4, "upper_mark_eV": -2.0}}, "shares_within_0.3_eV_of_the_valence_band_top_percent": {"Rh 4d": 76, "O 2p": 22, "Sn 5p": 1, "the rest": 1}, "shares_within_0.3_eV_of_the_conduction_band_bottom_percent": {"Rh 4d": 58, "O 2p": 18, "Sn 5p": 8, "the rest": 16}, "shares_of_the_highest_filled_state_percent": {"Rh 4d": 73, "O 2p": 25, "Sn 5p": 2, "the rest": 1}, "shares_of_the_lowest_empty_state_percent": {"Rh 4d": 59, "O 2p": 13, "Sn 5p": 9, "the rest": 19}}, "ground_state": {"method": "r²SCAN", "program": "our DFT code", "energy_above_hull_meV_per_atom": 0, "magnetic_order": "none"}, "run_times": {"this_property": ["Our DFT code, r²SCAN single point with density of states (14 atoms, 5×5×5 k-mesh, 11×11×11 k-mesh for the density of states): 14 s on 16 vCPUs (Intel Xeon)."]}}